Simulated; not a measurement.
{"material": "P6₃/mmc Ti₂AlN(0001) on Pm-3m HfRu(111)", "family": "joints between two conductors", "design": {"substrate": "HfRu", "film": "Ti2AlN", "fit": 1}, "method": "One abrupt interface between two stoichiometric slabs in vacuum, at 0 K, with the film strained to the substrate. Indices are on the axes of each space group's standard setting. Each crystal was relaxed beforehand in r²SCAN+rVV10 in VASP. The learned potential PET-MAD ranked its faces and endings, and with D3 chose the arrangement, and but for magnetic metals and some other magnets set the film's thinning and inner displacements and each slab's far face, which DFT holds as they are. r²SCAN+rVV10 in our DFT code (PAW, 480 eV, dipole correction) relaxed up to 6 Å on each side of the interface, and the same atoms of each slab alone, for up to three pairs of endings. The values are those of the pair with the highest work of separation less the cost of its two cuts, which is the potential's less what the bare slabs gain in DFT.", "check_against_measurements": {"summary": "The works were compared with published values for 30 pairs. The 6 pairs of solid elements, whose values rest on estimated surface energies, were 0.27 J/m² off (root mean square), but the 24 of a metal on a carbide, nitride or boride, mostly measured as liquid drops and then raised by 28% (the median by which the solid metals' calculated surface energies exceed their liquids' measured surface tensions), were 1.3 J/m² too high on average, and their differences hardly beat predicting none (1.15 against 1.26 J/m²). The work functions of 41 faces, nearly all of elements, were 0.31 eV off, and 0.11 eV too low on average. Works between other compounds, and the distance, are unchecked. About a fifth of the library was added after this comparison: most of its magnets, ordered alloys and semimetals, every crystal of over 24 atoms, and those with Pr, Nd or a noble gas.", "properties": {"work of separation": {"bar": "missed, with an error in a change of 1.18 J/m², against a bar of 0.45 and 1.44 for predicting no change", "least_change_taken_as_resolved": "1.45 J/m²"}, "contact potential": {"bar": "missed, with an error in a change of 0.41 eV, against a bar of 0.30 and 0.82 for predicting no change", "least_change_taken_as_resolved": "0.45 eV"}}}, "warnings": ["Nothing tests how far the two crystals would react in time, or whether this interface could be grown. Other faces, endings or oxygen contents can give very different values."], "substrate": {"formula": "HfRu", "space_group": "Pm-3m", "lattice_lengths_A": [3.219, 3.219, 3.219], "face": "(111)", "cells_in_the_ending": 1, "outer_planes_before_relaxing": "Ru, Hf at 0.9 Å, Ru at 1.9 Å, Hf at 2.8 Å", "on_the_relaxed_bare_face": "each element's outermost atom lies at a depth of 0.0 Å for Ru and 0.7 Å for Hf", "bare_work_function_eV": 4.18}, "film": {"formula": "Ti2AlN", "space_group": "P6_3/mmc", "lattice_lengths_A": [2.975, 2.975, 13.605], "face": "(0001)", "cells_in_the_ending": 1, "outer_planes_before_relaxing": "Ti, N at 1.2 Å, Ti at 2.3 Å", "on_the_relaxed_bare_face": "each element's outermost atom lies at a depth of 0.0 Å for Ti, 1.1 Å for N and 4.5 Å for Al", "note": "The lattice lengths are the unstrained crystal's, and the bare levels the strained film's.", "bare_work_function_eV": 4.87}, "fit": "7 cells of Ti₂AlN(0001) on 3 of HfRu(111), with [1-540] along [1-21], in 53.9 Å² and 98 atoms; the film is strained by +0.2% and +0.2% in the plane and −0.1% along its normal", "values": {"work_of_separation_J_per_m2": 4.85, "shortest_distance_across_A": 2.34, "contact_potential_eV": 0.69}, "standard_errors": {}, "definitions": {"work_of_separation_J_per_m2": "The energy to part the interface into two relaxed slabs, with the film still strained.", "shortest_distance_across_A": "The shortest distance between an atom of the substrate and one of the film.", "contact_potential_eV": "The film's work function less the substrate's, on the bare faces that join."}, "search": ["the learned potential PET-MAD, with D3's dispersion, relaxed 64 placings of 4 pairs of endings, and has a work of separation of 5.36 J/m² for this one", "HfRu ends, before relaxing and in one cell of its face, in Ru, Hf at 0.9 Å, Ru at 1.9 Å, Hf at 2.8 Å", "Ti₂AlN ends, before relaxing and in one cell of its face, in Ti, N at 1.2 Å, Ti at 2.3 Å"], "other_endings": ["in the same DFT with Ti₂AlN ending in Al, Ti at 2.2 Å, which ranks 0.72 J/m² behind: contact potential −0.14 eV and work of separation 4.14 J/m², with a bare work function of 4.04 eV for Ti₂AlN and Al–Ru nearest across (its joined cell's furthest atom, of Al, moved 0.74 Å)"], "bonding": "shortest distance across 2.34 Å (Ti–Ru, the film's atom first); contacts within 1.17 times their covalent radii and 0.7 Å of both atoms' shortest: Ti–Ru 18.6 per nm² at 2.34–3.34 Å, Ti–Hf 11.1 per nm² at 2.95–3.53 Å", "structure": {"cell_A": [[0.0, 7.886, 0.0], [-6.829, -3.943, 0.0], [0.0, 0.0, 38.4]], "symbols": "Hf Ru Hf Ru Hf Ru Hf Ru Hf Ru Hf Ru Hf Ru Hf Ru Hf Ru Hf Ru Hf Ru Hf Ru Hf Ru Hf Ru Hf Ru Hf Ru Hf Ru Hf Ru Hf Ru Hf Ru Hf Ru Al Ti N Ti Al Ti N Ti Al Ti N Ti Al Ti N Ti Al Ti N Ti Al Ti N Ti Al Ti N Ti Al Ti N Ti Al Ti N Ti Al Ti N Ti Al Ti N Ti Al Ti N Ti Al Ti N Ti Al Ti N Ti", "substrate_atoms": 42, "positions_from_the_learned_potential_A": [[-4.55, 2.63, 6.66], [-2.27, 1.31, 7.59], [-4.55, -0.0, 8.35], [-4.55, 2.63, 9.33], [-2.28, 1.31, 10.26], [-4.55, -0.0, 11.21], [-4.55, 2.63, 12.15], [-2.28, 1.31, 13.08], [-4.55, 0.0, 14.04], [-4.56, 2.62, 14.94], [-2.25, 1.36, 15.87], [-4.56, 0.0, 16.73], [-4.6, 2.5, 17.8], [-2.11, 1.44, 18.49], [-6.83, -1.32, 6.66], [-4.55, 5.26, 7.59], [-6.83, 3.94, 8.35], [-6.83, -1.32, 9.33], [-4.55, 5.26, 10.26], [-6.83, 3.94, 11.21], [-6.83, -1.31, 12.15], [-4.55, 5.26, 13.08], [-6.83, -3.94, 14.04], [-6.82, -1.32, 14.94], [-4.53, 5.21, 15.88], [-0.0, 0.0, 16.82], [-6.7, -1.29, 17.8], [-4.53, 5.05, 18.48], [-2.27, 6.57, 6.66], [-6.83, 1.31, 7.59], [-2.28, 3.94, 8.35], [-2.28, 6.57, 9.33], [-6.83, 1.31, 10.26], [-2.28, 3.94, 11.21], [-2.28, 6.57, 12.15], [-6.83, 1.31, 13.08], [-2.28, 3.94, 14.04], [-2.28, -1.3, 14.94], [-0.05, 5.26, 15.87], [-2.27, 3.94, 16.81], [-2.36, -1.21, 17.8], [-0.19, 5.35, 18.49], [-4.24, 1.69, 31.74], [-5.86, 1.12, 29.51], [-5.54, 2.81, 28.34], [-4.24, 1.69, 27.18], [-5.86, 1.12, 24.98], [-4.24, 1.7, 22.78], [-5.55, 2.84, 21.56], [-5.86, 1.11, 20.49], [-6.19, -0.57, 31.74], [-0.99, 2.81, 29.51], [-0.66, 4.5, 28.34], [-6.19, -0.57, 27.18], [-0.99, 2.81, 24.98], [-6.2, -0.57, 22.78], [-0.65, 4.51, 21.67], [-1.02, 2.83, 20.49], [-3.26, -1.13, 31.74], [-4.89, -1.69, 29.51], [-4.56, -0.0, 28.34], [-3.26, -1.13, 27.18], [-4.89, -1.69, 24.98], [-3.25, -1.13, 22.78], [-4.56, -0.0, 21.66], [-4.88, -1.68, 20.49], [-1.31, 1.12, 31.74], [-2.94, 0.56, 29.51], [-2.61, 2.25, 28.34], [-1.31, 1.12, 27.18], [-2.94, 0.56, 24.98], [-1.29, 1.1, 22.74], [-2.61, 2.24, 21.67], [-2.95, 0.56, 20.48], [-5.21, 4.5, 31.74], [-0.01, -0.0, 29.51], [-6.51, -2.26, 28.34], [-5.21, 4.5, 27.18], [-0.01, -0.0, 24.98], [-5.24, 4.5, 22.74], [-6.54, -2.28, 21.55], [-0.01, -0.0, 20.09], [-2.28, 3.94, 31.74], [-3.91, 3.38, 29.51], [-3.59, 5.07, 28.34], [-2.29, 3.94, 27.18], [-3.91, 3.38, 24.98], [-2.29, 3.94, 22.8], [-3.6, 5.07, 21.67], [-3.88, 3.4, 20.5], [-0.33, 6.19, 31.74], [-1.96, 5.63, 29.51], [-1.64, -0.57, 28.34], [-0.34, 6.19, 27.18], [-1.96, 5.63, 24.98], [-0.32, 6.22, 22.74], [-1.61, -0.57, 21.56], [-1.96, 5.59, 20.49]], "relaxed_positions_A": [[-4.55, 2.63, 6.66], [-2.27, 1.31, 7.59], [-4.55, -0.0, 8.35], [-4.55, 2.63, 9.33], [-2.28, 1.31, 10.26], [-4.55, -0.0, 11.21], [-4.55, 2.63, 12.15], [-2.28, 1.31, 13.08], [-4.55, -0.0, 14.02], [-4.56, 2.62, 14.92], [-2.25, 1.35, 15.86], [-4.55, -0.0, 16.7], [-4.59, 2.5, 17.8], [-2.11, 1.4, 18.49], [-6.83, -1.32, 6.66], [-4.55, 5.26, 7.59], [-6.83, 3.94, 8.35], [-6.83, -1.32, 9.33], [-4.55, 5.26, 10.26], [-6.83, 3.94, 11.21], [-6.83, -1.31, 12.15], [-4.55, 5.26, 13.08], [-6.83, -3.94, 14.03], [-6.82, -1.32, 14.92], [-4.54, 5.22, 15.86], [0.0, -0.0, 16.79], [-6.7, -1.29, 17.8], [-4.56, 5.07, 18.48], [-2.27, 6.57, 6.66], [-6.83, 1.31, 7.59], [-2.28, 3.94, 8.35], [-2.28, 6.57, 9.33], [-6.83, 1.31, 10.26], [-2.28, 3.94, 11.21], [-2.28, 6.57, 12.15], [-6.83, 1.31, 13.08], [-2.28, 3.94, 14.03], [-2.28, -1.31, 14.92], [-0.04, 5.26, 15.86], [-2.27, 3.94, 16.79], [-2.36, -1.22, 17.79], [-0.16, 5.36, 18.48], [-4.23, 1.69, 31.8], [-5.86, 1.12, 29.57], [-5.53, 2.81, 28.4], [-4.23, 1.69, 27.24], [-5.86, 1.12, 25.04], [-4.23, 1.69, 22.81], [-5.53, 2.84, 21.6], [-5.87, 1.12, 20.51], [-6.18, -0.57, 31.8], [-0.98, 2.81, 29.57], [-0.65, 4.5, 28.4], [-6.18, -0.57, 27.24], [-0.98, 2.81, 25.04], [-6.18, -0.57, 22.81], [-0.65, 4.52, 21.7], [-1.01, 2.83, 20.51], [-3.25, -1.13, 31.8], [-4.88, -1.69, 29.57], [-4.56, -0.0, 28.4], [-3.26, -1.13, 27.24], [-4.88, -1.7, 25.04], [-3.25, -1.13, 22.81], [-4.56, -0.0, 21.67], [-4.87, -1.7, 20.51], [-1.3, 1.12, 31.8], [-2.93, 0.56, 29.57], [-2.61, 2.25, 28.4], [-1.3, 1.12, 27.24], [-2.93, 0.56, 25.04], [-1.28, 1.1, 22.78], [-2.6, 2.24, 21.7], [-2.93, 0.57, 20.51], [-5.2, 4.5, 31.8], [-0.0, -0.0, 29.57], [-6.51, -2.26, 28.4], [-5.21, 4.5, 27.24], [-0.0, -0.01, 25.04], [-5.24, 4.49, 22.78], [-6.53, -2.27, 21.6], [-0.0, -0.0, 20.12], [-2.28, 3.94, 31.8], [-3.9, 3.37, 29.57], [-3.58, 5.07, 28.4], [-2.28, 3.94, 27.24], [-3.91, 3.37, 25.04], [-2.28, 3.94, 22.85], [-3.59, 5.06, 21.7], [-3.88, 3.39, 20.51], [-0.33, 6.19, 31.8], [-1.95, 5.63, 29.57], [-1.63, -0.57, 28.4], [-0.33, 6.19, 27.24], [-1.95, 5.63, 25.04], [-0.32, 6.22, 22.78], [-1.61, -0.58, 21.6], [-1.95, 5.6, 20.51]], "largest_force_eV_per_A": 0.018}, "run_times": ["structure search with the learned potential PET-MAD and D3 (98 atoms): 202 s on 16 vCPUs (AMD EPYC).", "r²SCAN+rVV10 relaxation of a slab in our DFT code, 5 runs (42 to 98 atoms): 55 to 520 s each on 16 vCPUs (AMD EPYC, Intel Xeon).", "r²SCAN+rVV10 single point of a slab in our DFT code, 5 runs (42 to 98 atoms): 57 to 495 s each on 16 vCPUs (AMD EPYC)."]}